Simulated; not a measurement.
{"formula": "SrSnCl4", "space_group": "I-4m2", "property": "band gap", "method": {"name": "HSE06, without phonons or spin–orbit coupling, but for the values that name the coupling", "program": "dft", "known_error": "In our tests on 31 oxides and halides of Zn, Cd, Ga, In, Ge, Sn or Sb, HSE06's gap was nearly always narrower than the measured one, by 0.55 eV on average."}, "notes": ["The change that spin–orbit coupling makes to the gap is from HSE06 made self-consistent with it.", "Coordinates of k are in the reciprocal axes of the conventional cell."], "values": {"band_gap_eV": 2.72, "gap_type": "direct", "valence_top_at": "zone-boundary point k = (0.5, 0.5, 0)", "conduction_bottom_at": "zone-boundary point k = (0.5, 0.5, 0)", "least_direct_gap_eV": 2.72, "band_gap_with_spin_orbit_eV": 2.52, "least_direct_gap_with_spin_orbit_eV": 2.52}, "structure": {"cell": {"a": 5.652, "c": 12.87}, "sites": [["Sr", "2a", 0, 0, 0], ["Sn", "2c", 0, 0.5, 0.25], ["Cl", "4e", 0, 0, 0.226], ["Cl", "4f", 0, 0.5, 0.0304]], "relaxed_in": "r²SCAN+rVV10", "starting_structure": "a calculated one from the Alexandria database"}, "ground_state": {"method": "r²SCAN+rVV10", "program": "dft", "energy_above_hull_meV_per_atom": 112, "band_gap_eV": 2.28, "band_gap_with_spin_orbit_eV": 2.09, "magnetic_order": "none"}, "run_times": {"this_property": ["HSE06 single point with band energies, 2 runs (6 atoms): 7 s (3×3×3 k-mesh, bands at 2 k-points) and 35 s (75 k-points, bands at 3 k-points) on 16 vCPUs (Intel Xeon).", "HSE06+SOC single point with band energies (6 atoms, 3×3×3 k-mesh, bands at 2 k-points): 52 s on 16 vCPUs (Intel Xeon).", "Together these used 25 vCPU-minutes."]}}